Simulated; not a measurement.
{"material": "amorphous SiO₂/largely crystalline HfO₂ with an oxide layer of 75% Lu and 25% P", "family": "dipole layers between amorphous silica and largely crystalline hafnia", "design": {"dopant": "Lu", "codopant": "P", "share": 25}, "added_cations_1e14_per_cm2": {"Lu": 5.44, "P": 1.81}, "method": "Learned potentials made this structure. NEP89 quenched the two films, and PET-MAD relaxed them, and then, with every mass set to 25 u, melted the middle of the stack at 5000 K, held it at 3200 K for 4.5 ps, cooled it to 1400 K in 9 ps and then to 100 K, and relaxed it. r²SCAN at 500 eV (PAW, Γ point, dipole correction) then relaxed it for up to 12 steps, towards 0.12 eV/Å. Atoms tagged 0 stayed where the potentials put them, and those tagged 2 moved as one body. The undoped stacks' and crystalline oxides' values were calculated beforehand in the DFT code, with the same PAW files. A threshold shift is the vacuum step of a blank, which is the same stack with a layer of HfO₂, less this stack's. In trials with P alone, no chain of bonds joined the silica to the hafnia in 3 of 16 cells. The shift of such a cell is that of two separate faces with the oxide between them, and not of a bonded gate stack.", "check_against_measurements": "This method missed its check: for six elements, differences between mean shifts were 0.32 V off, where 0.25 was allowed and predicting no change gives 0.44. That supports a large change's direction, and not its size. The other quantities are unchecked. No measured shift was compared for Lu. No measured shift was compared for P.", "limits": "There is no silicon channel, gate metal or fixed charge, and the layer was put at the interface by hand. The potentials have no explicit long-range electrostatics. PET-MAD's energies favour large dipoles more than r²SCAN's do, so it probably exaggerates differences between layers. The slab's free faces can set its gap. The melt's height is fixed by an assumed volume for each oxide, which the added thickness mostly repeats.", "note": "This is one small glass. Its step scatters from glass to glass by 0.6 to 1.2 V, depending on the layer, so only the mean of many is a prediction. A state's shares are as the DFT code divides it among the atoms, and another division would give other shares.", "zero_of_the_shifts": "The blank only adds HfO₂ to HfO₂, which should shift nothing, yet its vacuum step lies 0.26 ± 0.05 V from that of the stack with no layer, for an unknown cause. So the zero of these shifts is unsure by about that much, and those from the blank were mostly more negative than the measured ones.", "threshold_shift_of_all_cells_V": {"mean": -0.301, "standard_error": 0.088, "cells": 125, "mean_from_the_stack_with_no_layer": -0.046}, "r2SCAN": {"vacuum_step_hafnia_less_silica_eV": 0.327, "slab_gap_eV": 3.209, "highest_filled_state_shares": {"O": 0.92, "Si": 0.0, "Hf": 0.04, "Lu": 0.04, "P": 0.0}, "lowest_empty_state_shares": {"O": 0.67, "Si": 0.29, "Hf": 0.0, "Lu": 0.03, "P": 0.0}, "threshold_shift_V": -1.211, "largest_force_left_eV_per_angstrom": 0.107, "dopants": {"Lu": {"effective_coordination_number": 5.12, "oxygen_bond_angstrom": 2.214, "share_of_its_oxygens_on_Si": 0.07, "share_of_its_oxygens_on_Hf": 0.73}, "P": {"effective_coordination_number": 3.96, "oxygen_bond_angstrom": 1.543, "share_of_its_oxygens_on_Si": 0.0, "share_of_its_oxygens_on_Hf": 0.38}}, "Si_O_Si_bridges": 48, "oxygens_on_one_Si": 0, "O_O_bonds": 0}, "structure_from_the_learned_potentials": {"cell_angstrom": [10.5, 10.5, 29.0], "elements": "O Si O O O O Si O O O Si O O Si O O Si Si Si O O Si O O O Si Si O Si O O O Si O O Si Si O O Si O Si O Si O O O O Si Si O O Si O O Si O O Si O O O O O O O Si O O O Si O O O Hf O O O O O Hf O O Hf O O Hf O O O Hf O O O Hf O O O Hf O Hf O O O O O O O O O O O Hf O O Hf Hf Hf O O Hf O O Hf Hf Hf Hf Hf Hf Hf O O O Hf Hf Hf O O O O O O Hf O O Lu O Lu O Lu P O O O Lu O P O O Lu O O O O O Lu", "tags": "0100100010110011011101001011001101001001100010000001001000010111011011111122122211121122122121122121112221121222221121222221212221111111211112121111111111111111111111", "positions_angstrom": [[7.891, 5.193, 6.14], [9.326, 1.796, 10.247], [6.822, 0.282, 7.87], [1.609, 0.13, 7.821], [1.872, 1.593, 10.114], [0.536, 1.276, 5.699], [8.693, 3.921, 6.805], [8.406, 7.182, 7.842], [3.493, 9.008, 11.799], [0.491, 7.145, 7.734], [8.833, 4.691, 9.907], [7.811, 1.721, 9.696], [2.058, 3.404, 5.191], [9.74, 7.282, 8.78], [9.689, 6.096, 9.933], [7.081, 8.916, 9.745], [4.563, 2.6, 8.079], [2.358, 7.982, 11.246], [3.301, 5.123, 11.32], [7.293, 5.049, 10.361], [5.439, 8.671, 7.574], [9.968, 9.34, 11.025], [3.94, 5.146, 5.052], [1.858, 6.798, 5.461], [3.092, 5.234, 9.714], [4.308, 0.776, 5.75], [6.03, 5.995, 10.665], [0.884, 8.668, 11.556], [6.03, 9.64, 8.724], [7.02, 7.79, 5.668], [6.008, 9.767, 11.992], [3.936, 1.105, 11.713], [7.302, 1.797, 8.136], [9.838, 8.724, 9.527], [4.41, 7.724, 5.306], [0.564, 7.515, 6.138], [7.086, 8.739, 11.35], [9.622, 7.086, 5.51], [4.414, 2.258, 5.002], [3.18, 2.242, 10.833], [9.791, 0.466, 11.109], [1.221, 1.483, 8.623], [6.127, 2.892, 8.177], [3.434, 6.524, 5.788], [4.935, 5.269, 11.666], [3.928, 3.719, 7.124], [5.436, 10.142, 5.393], [4.317, 1.161, 7.342], [8.194, 6.815, 6.261], [3.628, 3.622, 5.536], [8.135, 2.38, 6.852], [2.557, 6.47, 11.927], [0.884, 2.815, 6.12], [3.536, 6.479, 7.398], [10.142, 1.571, 8.873], [1.424, 10.497, 6.199], [8.848, 4.271, 8.365], [2.868, 0.084, 5.462], [5.616, 8.594, 5.957], [9.458, 3.397, 10.754], [0.703, 9.109, 5.88], [6.531, 7.211, 11.678], [2.857, 3.603, 11.709], [4.827, 10.144, 9.711], [10.112, 3.799, 6.031], [4.103, 2.678, 9.604], [3.624, 6.578, 8.969], [1.507, 2.741, 7.636], [5.218, 6.632, 9.43], [8.643, 8.772, 11.886], [4.556, 10.152, 11.326], [2.741, 7.778, 9.659], [6.13, 3.57, 16.916], [4.967, 1.112, 18.202], [10.083, 0.58, 22.469], [8.336, 9.964, 22.182], [6.871, 0.795, 20.385], [6.584, 9.642, 23.994], [8.334, 7.24, 21.99], [8.331, 1.991, 21.982], [9.742, 3.093, 17.347], [2.792, 3.056, 19.458], [9.824, 0.742, 20.365], [4.832, 8.495, 23.571], [10.142, 6.048, 20.376], [6.307, 3.302, 19.871], [1.332, 8.496, 23.575], [1.332, 4.718, 22.184], [10.428, 3.129, 19.795], [4.832, 9.965, 22.179], [8.332, 3.242, 23.568], [1.079, 6.986, 18.24], [8.333, 4.716, 22.182], [0.743, 4.493, 17.517], [8.368, 7.029, 19.899], [3.084, 1.949, 23.938], [3.087, 7.201, 23.947], [8.477, 4.16, 18.658], [6.583, 5.829, 22.473], [2.848, 0.441, 16.307], [8.182, 10.144, 19.366], [5.052, 8.366, 17.744], [4.83, 4.717, 22.183], [6.579, 7.201, 23.942], [6.582, 1.95, 23.936], [3.214, 8.488, 19.705], [3.167, 0.722, 20.357], [4.829, 7.242, 21.987], [4.789, 5.731, 18.362], [4.83, 1.991, 21.982], [10.079, 1.948, 23.941], [1.332, 9.966, 22.182], [3.082, 0.58, 22.467], [1.329, 7.244, 21.992], [7.6, 6.494, 18.032], [8.371, 2.625, 20.033], [8.334, 8.494, 23.573], [2.164, 2.228, 16.259], [3.081, 9.642, 23.995], [1.329, 1.993, 21.985], [4.831, 3.242, 23.568], [10.084, 9.641, 23.998], [10.08, 7.199, 23.95], [1.188, 8.19, 19.772], [10.082, 5.832, 22.476], [1.238, 1.452, 19.715], [1.331, 3.244, 23.57], [6.584, 0.579, 22.467], [3.081, 5.832, 22.475], [6.902, 8.091, 16.998], [0.253, 6.427, 14.789], [1.357, 10.013, 18.952], [7.518, 9.905, 17.422], [6.497, 4.805, 18.535], [4.679, 7.157, 19.71], [4.558, 2.152, 19.824], [6.582, 4.39, 23.996], [6.58, 5.982, 20.372], [9.604, 8.634, 19.683], [7.256, 0.516, 14.65], [3.071, 5.98, 20.391], [10.082, 4.389, 23.998], [10.392, 6.203, 16.676], [3.08, 4.39, 23.998], [6.877, 7.724, 14.991], [3.544, 9.959, 18.062], [9.131, 4.594, 16.077], [9.146, 7.925, 14.407], [9.112, 7.755, 16.458], [1.408, 4.829, 19.505], [8.714, 0.974, 14.505], [8.358, 1.614, 18.343], [0.879, 1.847, 17.73], [6.99, 8.534, 19.687], [6.734, 1.278, 16.63], [8.408, 5.787, 13.498], [5.028, 3.528, 15.771], [0.797, 2.952, 15.083], [5.324, 4.703, 14.831], [6.459, 6.099, 13.8], [5.222, 2.158, 15.177], [8.907, 1.726, 15.916], [8.95, 2.126, 13.495], [9.57, 10.204, 14.308], [3.624, 3.668, 16.375], [9.755, 4.122, 14.152]]}, "structure_after_r2SCAN": {"cell_angstrom": [10.5, 10.5, 29.0], "elements": "O Si O O O O Si O O O Si O O Si O O Si Si Si O O Si O O O Si Si O Si O O O Si O O Si Si O O Si O Si O Si O O O O Si Si O O Si O O Si O O Si O O O O O O O Si O O O Si O O O Hf O O O O O Hf O O Hf O O Hf O O O Hf O O O Hf O O O Hf O Hf O O O O O O O O O O O Hf O O Hf Hf Hf O O Hf O O Hf Hf Hf Hf Hf Hf Hf O O O Hf Hf Hf O O O O O O Hf O O Lu O Lu O Lu P O O O Lu O P O O Lu O O O O O Lu", "tags": "0100100010110011011101001011001101001001100010000001001000010111011011111122122211121122122121122121112221121222221121222221212221111111211112121111111111111111111111", "positions_angstrom": [[7.891, 5.193, 6.14], [9.339, 1.776, 10.263], [6.822, 0.282, 7.87], [1.609, 0.13, 7.821], [1.878, 1.571, 10.103], [0.536, 1.276, 5.699], [8.693, 3.921, 6.805], [8.406, 7.182, 7.842], [3.481, 8.981, 11.766], [0.491, 7.145, 7.734], [8.855, 4.688, 9.915], [7.824, 1.735, 9.689], [2.058, 3.404, 5.191], [9.74, 7.282, 8.78], [9.709, 6.089, 9.914], [7.075, 8.901, 9.729], [4.563, 2.6, 8.079], [2.368, 7.931, 11.242], [3.31, 5.077, 11.288], [7.296, 5.012, 10.322], [5.439, 8.671, 7.574], [9.983, 9.287, 11.033], [3.94, 5.146, 5.052], [1.858, 6.798, 5.461], [3.076, 5.196, 9.68], [4.308, 0.776, 5.75], [6.022, 5.954, 10.595], [0.87, 8.548, 11.552], [6.03, 9.64, 8.724], [7.02, 7.79, 5.668], [5.998, 9.713, 11.975], [3.947, 1.078, 11.704], [7.302, 1.797, 8.136], [9.855, 8.712, 9.51], [4.41, 7.724, 5.306], [0.564, 7.515, 6.138], [7.081, 8.698, 11.338], [9.622, 7.086, 5.51], [4.414, 2.258, 5.002], [3.18, 2.208, 10.838], [9.822, 0.394, 11.003], [1.221, 1.483, 8.623], [6.127, 2.892, 8.177], [3.434, 6.524, 5.788], [4.947, 5.183, 11.559], [3.928, 3.719, 7.124], [5.436, 10.142, 5.393], [4.317, 1.161, 7.342], [8.194, 6.815, 6.261], [3.628, 3.622, 5.536], [8.135, 2.38, 6.852], [2.585, 6.422, 11.898], [0.884, 2.815, 6.12], [3.536, 6.479, 7.398], [10.144, 1.607, 8.86], [1.424, 10.497, 6.199], [8.848, 4.271, 8.365], [2.868, 0.084, 5.462], [5.616, 8.594, 5.957], [9.502, 3.396, 10.737], [0.703, 9.109, 5.88], [6.552, 7.149, 11.61], [2.83, 3.575, 11.689], [4.824, 10.136, 9.701], [10.112, 3.799, 6.031], [4.097, 2.654, 9.598], [3.609, 6.551, 8.968], [1.507, 2.741, 7.636], [5.213, 6.604, 9.372], [8.64, 8.692, 11.828], [4.552, 10.119, 11.325], [2.731, 7.748, 9.645], [6.535, 3.123, 16.468], [5.355, 0.682, 17.736], [10.437, 0.108, 21.988], [8.689, 9.492, 21.702], [7.248, 0.319, 19.899], [6.937, 9.17, 23.513], [8.688, 6.768, 21.51], [8.684, 1.518, 21.502], [10.072, 2.72, 16.985], [3.131, 2.588, 18.907], [10.181, 0.287, 19.883], [5.186, 8.022, 23.091], [10.501, 5.556, 19.898], [6.623, 2.867, 19.403], [1.685, 8.024, 23.094], [1.685, 4.245, 21.704], [10.754, 2.679, 19.282], [5.186, 9.493, 21.699], [8.686, 2.769, 23.088], [1.491, 6.529, 17.844], [8.687, 4.243, 21.702], [1.176, 4.034, 17.038], [8.767, 6.532, 19.413], [3.437, 1.477, 23.458], [3.441, 6.728, 23.466], [8.814, 3.77, 18.282], [6.936, 5.357, 21.993], [3.209, 0.184, 15.889], [8.585, 9.715, 18.88], [5.337, 8.029, 17.256], [5.184, 4.244, 21.703], [6.933, 6.729, 23.461], [6.935, 1.477, 23.456], [3.562, 8.065, 19.285], [3.512, 0.268, 19.849], [5.182, 6.769, 21.506], [5.213, 5.407, 17.809], [5.184, 1.518, 21.502], [10.432, 1.476, 23.461], [1.686, 9.494, 21.701], [3.436, 0.108, 21.987], [1.683, 6.771, 21.512], [8.029, 6.011, 17.528], [8.66, 2.185, 19.592], [8.688, 8.021, 23.092], [2.495, 1.959, 15.845], [3.435, 9.17, 23.514], [1.682, 1.521, 21.504], [5.185, 2.769, 23.088], [10.438, 9.168, 23.517], [10.433, 6.726, 23.47], [1.544, 7.776, 19.343], [10.436, 5.359, 21.996], [1.563, 0.998, 19.2], [1.684, 2.771, 23.09], [6.938, 0.106, 21.986], [3.435, 5.359, 21.995], [7.215, 7.7, 16.73], [0.667, 6.082, 14.398], [1.685, 9.566, 18.454], [7.911, 9.517, 16.942], [6.847, 4.391, 18.072], [4.989, 6.713, 19.27], [4.897, 1.701, 19.346], [6.935, 3.917, 23.516], [6.93, 5.558, 19.886], [9.966, 8.171, 19.284], [7.71, 0.165, 14.164], [3.47, 5.483, 19.904], [10.435, 3.916, 23.518], [10.798, 5.823, 16.273], [3.434, 3.917, 23.518], [7.324, 7.423, 14.693], [3.864, 9.585, 17.606], [9.548, 4.228, 15.656], [9.565, 7.652, 14.095], [9.606, 7.423, 16.122], [1.766, 4.38, 19.054], [9.138, 0.706, 14.061], [8.695, 1.21, 17.886], [1.146, 1.407, 17.234], [7.394, 8.052, 19.033], [7.101, 0.865, 16.169], [8.836, 5.59, 13.073], [5.444, 3.129, 15.309], [1.312, 2.64, 14.461], [5.781, 4.314, 14.408], [6.892, 5.82, 13.521], [5.628, 1.773, 14.685], [9.312, 1.398, 15.476], [9.294, 1.907, 13.08], [10.06, 9.996, 13.797], [4.05, 3.309, 15.91], [10.222, 3.876, 13.718]]}, "run_times": ["melt and quench of 2 cells with the learned potential PET-MAD, 64 runs (166 atoms): 4,031 to 7,036 s each on 4 vCPUs (AMD EPYC).", "r²SCAN relaxation, 126 runs (166 atoms): 109 to 1,159 s each on 16 vCPUs (AMD EPYC, Intel Xeon).", "HSE06 single point, 4 runs (166 atoms): 487 to 1,197 s each on 16 vCPUs (AMD EPYC, Intel Xeon)."]}